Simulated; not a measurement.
{"formula": "Pt2Cu3Ga8", "space_group": "Cmmm", "property": "Bader charges", "method": {"name": "r²SCAN, with Bader's analysis of the density", "program": "our DFT code", "known_error": "In our tests on over 100 crystals, our DFT code's and VASP's mean charges of an element differed by 0.01 e in the median, and by about 0.3 e at most, in perchlorates, where our DFT code's match a calculation with all the electrons."}, "notes": ["Sites are numbered by element in the order of the structure's list, and are given only where an element's atoms differ by 0.05 e or more.", "A Bader charge is not an oxidation state: in a salt it's usually smaller, and in an alloy it also counts how the atoms share the space.", "Our own script averages the atoms' charges, and gives any maximum of the density on a bond between two like atoms of a non-metal or metalloid to those atoms.", "Electrons between the atoms, as in an electride, count as an atom's unless the density has a maximum there.", "The values leave out spin–orbit coupling."], "structure": {"cell": {"a": 8.174, "b": 12.706, "c": 3.976}, "sites": [["Pt", "4i", 0, 0.274, 0], ["Cu", "2a", 0, 0, 0], ["Cu", "4h", 0.2181, 0, 0.5], ["Ga", "4j", 0, 0.1456, 0.5], ["Ga", "4j", 0, 0.3986, 0.5], ["Ga", "8p", 0.2359, 0.13, 0]], "relaxed_in": "r²SCAN", "starting_structure": "a calculated one from the Alexandria database"}, "values": {"mean_charges_e": {"Pt": -1.29, "Cu": -0.27, "Ga": 0.42}, "charges_of_unlike_sites_e": {"Cu1": -0.06, "Cu2": -0.37, "Ga1": 0.37, "Ga2": 0.46, "Ga3": 0.43}, "mean_basin_volumes_Å3": {"Pt": 23.0, "Cu": 13.7, "Ga": 14.9}}, "ground_state": {"method": "r²SCAN", "program": "our DFT code", "energy_above_hull_meV_per_atom": 52, "magnetic_order": "none"}, "run_times": {"this_property": ["Our DFT code, r²SCAN single point with Bader charges (13 atoms, 432 k-points): 15 s on 16 vCPUs (AMD EPYC)."]}}